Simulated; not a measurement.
{"formula": "Ba2B10O17", "space_group": "P-1", "property": "relaxed structure and ground state", "method": {"name": "PBEsol", "program": "VASP 6.6.1", "in_general": "The crystal is relaxed with density functional theory in VASP, a plane-wave PAW code, using PBEsol, a GGA functional, with spin. DFT starts from a learned potential's guess (PET-MAD or PET-OMat) where that lies near the starting structure, and from the starting structure too where the guess goes far. A few collinear magnetic orders are tried wherever a moment survives, and the relaxation keeps the starting symmetry unless such an order lowers it. All this is at 0 K, for perfectly ordered crystals, without zero-point energy, spin–orbit coupling, a Hubbard U or long-range dispersion forces. VASP gives the energies, forces and stresses, and our own optimiser moves the atoms and the cell, with the stress corrected for the finite cutoff."}, "structure": {"cell": {"a": 6.731, "b": 9.938, "c": 10.16, "alpha": 75.55, "beta": 82.57, "gamma": 72.65}, "sites": [["Ba", "2i", 0.2294, 0.4798, 0.2138], ["Ba", "2i", 0.2453, 0.0251, 0.279], ["B", "2i", 0.0116, 0.7704, 0.4736], ["B", "2i", 0.1304, 0.2471, 0.9785], ["B", "2i", 0.2249, 0.7102, 0.8847], ["B", "2i", 0.2334, 0.5052, 0.5308], ["B", "2i", 0.2503, 0.1048, 0.6981], ["B", "2i", 0.2841, 0.9863, 0.9536], ["B", "2i", 0.2708, 0.7974, 0.6301], ["B", "2i", 0.2962, 0.3912, 0.7838], ["B", "2i", 0.3594, 0.2434, 0.4769], ["B", "2i", 0.5188, 0.724, 0.0072], ["O", "2i", 0.0534, 0.1302, 0.6606], ["O", "2i", 0.0858, 0.6768, 0.9877], ["O", "2i", 0.1486, 0.0913, 0.0113], ["O", "2i", 0.1189, 0.626, 0.4468], ["O", "2i", 0.1601, 0.3088, 0.8311], ["O", "2i", 0.1553, 0.7738, 0.7548], ["O", "2i", 0.1692, 0.2302, 0.4301], ["O", "2i", 0.1648, 0.8302, 0.5151], ["O", "2i", 0.2452, 0.4993, 0.667], ["O", "2i", 0.2757, 0.2721, 0.0571], ["O", "2i", 0.3278, 0.0047, 0.815], ["O", "2i", 0.3846, 0.8613, 0.0387], ["O", "2i", 0.3443, 0.3959, 0.4697], ["O", "2i", 0.4013, 0.156, 0.6145], ["O", "2i", 0.4291, 0.6727, 0.9118], ["O", "2i", 0.4729, 0.7998, 0.6258], ["O", "2i", 0.4582, 0.382, 0.8562]], "relaxed_in": "PBEsol", "starting_structure": "a measured one from the Crystallography Open Database", "before_relaxation": {"space_group": "P-1", "cell": {"a": 6.713, "b": 9.87, "c": 10, "alpha": 76.86, "beta": 83.2, "gamma": 73.33}, "sites": [["Ba", "2i", 0.2269, 0.4766, 0.2026], ["Ba", "2i", 0.2517, 0.0198, 0.2783], ["B", "2i", 0.0182, 0.7677, 0.4733], ["B", "2i", 0.1418, 0.2532, 0.9828], ["B", "2i", 0.2059, 0.7041, 0.8825], ["B", "2i", 0.2378, 0.5043, 0.5288], ["B", "2i", 0.2439, 0.1106, 0.6989], ["B", "2i", 0.2587, 0.995, 0.9553], ["B", "2i", 0.2772, 0.8027, 0.6299], ["B", "2i", 0.3035, 0.3872, 0.7813], ["B", "2i", 0.3543, 0.2433, 0.4757], ["B", "2i", 0.487, 0.7331, 0.0173], ["O", "2i", 0.0475, 0.135, 0.6623], ["O", "2i", 0.0517, 0.6559, 0.9628], ["O", "2i", 0.123, 0.1037, 0.0101], ["O", "2i", 0.1233, 0.6236, 0.4456], ["O", "2i", 0.1565, 0.3162, 0.8349], ["O", "2i", 0.157, 0.7825, 0.7529], ["O", "2i", 0.1627, 0.2303, 0.429], ["O", "2i", 0.1735, 0.8308, 0.5133], ["O", "2i", 0.248, 0.4976, 0.6664], ["O", "2i", 0.3154, 0.2558, 0.0539], ["O", "2i", 0.3202, 0.0135, 0.8183], ["O", "2i", 0.3457, 0.8702, 0.0435], ["O", "2i", 0.3471, 0.3961, 0.4653], ["O", "2i", 0.3942, 0.1611, 0.6153], ["O", "2i", 0.3974, 0.6653, 0.9311], ["O", "2i", 0.4782, 0.8061, 0.6269], ["O", "2i", 0.4793, 0.3664, 0.8446]]}}, "values": {"volume_Å3_per_atom": 10.81, "density_g_per_cm3": 3.47, "formation_energy_eV_per_atom": -2.648, "band_gap_eV": 5.76, "least_direct_gap_eV": 5.77, "magnetic_order": "none"}, "measured": ["Measured at an unlisted temperature: a = 6.713 Å, b = 9.870 Å, c = 10.000 Å, α = 76.86°, β = 83.20° and γ = 73.33° (Liu et al., Dalton Transactions, 2014; COD 7031260). The relaxed volume is 1.6% larger. In the measured cell, the relaxed fractional coordinates put the farthest atom 0.47 Å from its measured place."], "notes_on_the_results": {"notes": ["Relaxed Ba₂B₁₀O₁₇: space group P-1, 58 atoms in the primitive cell, 10.81 Å³ per atom, 3.47 g/cm³", "Neighbours: Ba1 and Ba2 have 10 O at 2.67 to 3.29 Å [more O from 3.42 Å]. B1, B2, B9 and B10 have 4 O at 1.45 to 1.51 Å. B3, B4, B5, B6, B7 and B8 have 3 O at 1.36 to 1.40 Å. O1, O2, O3, O4, O5, O6, O8, O11, O13, O14, O15 and O17 have 2 B at 1.36 to 1.51 Å (117 to 139° apart) and 1 Ba at 2.67 to 2.98 Å. O7 and O10 have 2 B at 1.45 to 1.47 Å (118° apart) and 2 Ba at 2.74 to 2.96 Å. O9 and O12 have 2 B at 1.36 to 1.48 Å (130 to 136° apart) and 1 Ba at 3.16 to 3.23 Å. O16 has 2 B at 1.36 and 1.48 Å (127° apart) and 2 Ba at 3.11 and 3.29 Å. The shortest Ba–B distance is 3.11 Å.", "DFT ends in this structure from a learned potential's guess, which lay near the starting structure.", "Formation energy: −2.648 eV per atom, from bcc Ba (space group Im-3m), α-rhombohedral B (space group R-3m) and O₂ molecules.", "Magnetism: no moments survive from a start with parallel spins.", "Band gap (PBEsol): 5.76 eV, indirect, from the zone-boundary point k = (0.5, 0, 0) to Γ. The least direct gap is 5.77 eV, at Γ. Here k is in the reciprocal axes of the conventional cell."]}, "run_times": {"this_calculation": ["The learned potential PET-MAD, first guess at the structure, which DFT may not use (58 atoms): 33 s on 4 vCPUs (AMD EPYC).", "VASP, PBEsol single point, 2 runs (58 atoms): 5.5 min (12 k-points, spin-polarised, light settings) and 8.9 min (40 k-points) on 32 vCPUs (AMD EPYC).", "The learned potential PET-OMat, finite-difference Hessian to precondition DFT's relaxation (58 atoms): 25 s on 4 vCPUs (Intel Xeon).", "VASP, PBEsol relaxation (58 atoms, 12 k-points, 14 steps): 39 min on 32 vCPUs (Intel Xeon).", "VASP, PBEsol single point with band energies (58 atoms, 18 k-points, bands at 122 k-points): 31 min on 32 vCPUs (AMD EPYC).", "Together these used 45 vCPU-hours."]}}